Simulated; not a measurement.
{"film": "amorphous In–Ga–Zn oxide (In:Ga:Zn = 2:1:3)", "defect": "one added H", "method": "Plane-wave PAW DFT in VASP 6.6.1, with the potentials In_d, Ga_d_GW, Zn, O and H, at 450 eV, in a periodic amorphous cell of about 72 metal atoms, made self-consistent at the one k-point (¼, ¼, ¼). Each run begins with a rough one in PBEsol, which in a charged cell gives a BRMIX warning, as it starts from neutral atoms. Every run is a single point at a structure that r²SCAN relaxed in our DFT code, in a cell that a learned potential had quenched. A defect's structure is a minimum from a search about one site. It needn't be the lowest there, nor its charge the stable one. The cell has one defect for about 100 O, and a uniform background cancels any charge. Its O are matched to the perfect film's by the least movement, which also names any vacant site, and a distance from the defect is from the nearest of that site and its H. The O K edge is the absorption of X-rays by one O's 1s electron, in the dipole approximation, as the mean of three polarisations. The cell is made self-consistent, without spin, with a whole 1s electron or half of one taken from that O and from the cell, in the meta-GGA r²SCAN or LAK. With that density held, the empty levels are found at four special k-points. A line's energy is its level, plus the cost in total energy of the whole hole in the same functional, plus one constant for each method, which puts crystalline ZnO's highest peak at 537.6 eV, the median of seven published spectra, which span 1.1 eV. Lines are Gaussians, 1 eV wide at half height, and there are no vibrations or excitations of a second electron. Everything is for 528 to 548 eV. The edge is where the cross-section first reaches 0.25 Mb, the mean energy is weighted by it, and a peak is a maximum that stands out by 3% of the highest. An initial-state shift is the depth of r²SCAN's 1s level with no hole, less the mean in the perfect cell. For that, the levels of the half of the atoms that lie furthest from the defect are aligned with the perfect cell's. The O is the hydroxyl's, or at a vacancy the one within 4 Å whose level the vacancy changes most, up or down. It's compared with the O at the same site of the perfect film. A film's spectrum would be the mean over all its O. The initial-state shifts aren't corrected for the charged defect's periodic images or background. In, Ga and Zn count as bonded to O within 2.65, 2.35 and 2.5 Å, and to H within 2.45, 2.2 and 2.25, and H to O within 1.3.", "film's_making": "The film is modelled by 7 cubic, periodic and stoichiometric cells of 162 atoms, with no surface and no hydrogen of their own. A learned potential cooled each from a melt, at 10 K/ps from 1,900 to 700 K, at no pressure. 3 more of this film's cells were dropped for beginning to crystallise. r²SCAN relaxed the cells to zero pressure, though a cube keeps a shear stress of about 1 GPa, and aged them: it put a vacancy (neutral, and +2) or a proton at each O, or a hydride beside each metal atom, relaxed, undid that and relaxed again, and kept any form that was over 0.04 eV lower with no O–O or metal–metal bond. A wider search can still find lower ones. A sputtered or ALD film isn't made so, and its structure may differ.", "known_errors": "At three sites in r²SCAN with a whole hole, a 3×3×3 mesh in place of the four k-points changed the cross-section by 1% on average, and moved the edge and peaks by at most 0.1 eV, though a faint peak can come or go. No larger cell was tried, and no second code has repeated a spectrum.", "lab_check": "Six measured peaks of crystalline β-Ga₂O₃, In₂O₃ and Mg(OH)₂ were compared with our nearest ones. On the scale that we had fixed beforehand, from the highest peaks of ZnO and MgO, r²SCAN's with a whole hole were 1.0 eV off on average, or 30% of the peaks' spacing, which misses our bar of 15%. That matched different peaks of MgO, so after seeing the spectra we set the scale here on ZnO alone. On it the miss is 0.5 eV (15%) with a whole hole in either functional, which is no fresh test. Half a hole does as well on the oxides, but gives no separate first peak in the hydroxide. The heights weren't checked, and we found no measured spectrum of a film like these or of a defect.", "series": "O K edges: added H atoms in amorphous In–Ga–Zn oxide (In:Ga:Zn = 2:1:3)", "cell": {"name": "cell 4, site 117", "atoms_with_no_defect": "In24 Ga12 Zn36 O90", "side_Å": 12.63, "film's_density_g/cm³": 6.06}, "charge": "+1", "hydrogen_is": "a hydroxyl", "atoms_within_4_Å_of_the_defect_or_described_below,_by_their_numbers_in_this_cell,_xyz_in_Å": "H 162: 0.00 0.00 0.00; O 118: -0.85 0.16 -0.47; O 141: 1.33 -1.04 0.84; Zn 49: -1.92 -1.46 -0.11; Zn 52: -0.14 0.80 -2.33; Zn 65: -1.71 1.89 -0.08; O 106: 1.07 2.01 -1.53; Ga 29: 1.07 -2.70 0.07; O 157: -0.75 -3.01 0.12; Zn 39: -1.82 0.10 2.59; In 23: 3.12 0.17 0.64; Zn 48: 1.28 -1.06 2.76; O 114: 1.46 -2.40 -1.70; O 134: 2.39 2.00 1.43; O 117: -2.64 1.57 1.62; O 100: -2.57 -1.59 1.72; O 88: -0.76 3.43 0.72; O 140: -0.32 -0.69 -3.53; O 78: 3.40 0.02 -1.44; O 96: -0.44 -0.92 3.56; Zn 71: 1.09 3.37 1.20; O 119: -3.27 -1.72 -1.42", "about_this_form": ["The film doesn't go back once this defect is undone, so its changes include a lasting rearrangement."], "O": "atom 118", "is": "a hydroxyl's O", "neighbours_(and_how_many_O_each_metal_has)": "Zn at 1.97 Å (4 O), Zn at 1.97 Å (4 O), Zn at 2.10 Å (4 O); H at 0.986 Å", "from_the_defect_Å": 0.99, "in_the_perfect_film": "Zn at 1.91 Å (4 O), Zn at 1.92 Å (4 O), Zn at 1.98 Å (4 O), Zn at 2.07 Å (4 O)", "moved_from_there_Å": 1.05, "initial-state_shift_in_r²SCAN_eV": 1.22, "of_which_the_change_from_the_perfect_film_eV": 1.18, "absorption_in_the_perfect_film": {"cross-section_in_Mb_at_every_0.5_eV_from_528_eV": {"r²SCAN, whole hole": "0.00 0.00 0.00 0.00 0.00 0.01 0.03 0.09 0.22 0.37 0.52 0.69 0.86 1.01 1.09 1.02 0.84 0.82 0.87 0.83 0.71 0.60 0.55 0.52 0.53 0.54 0.56 0.53 0.47 0.46 0.45 0.46 0.43 0.38 0.39 0.39 0.36 0.35 0.33 0.33 0.34", "r²SCAN, half a hole": "0.00 0.00 0.00 0.00 0.01 0.03 0.08 0.15 0.24 0.35 0.49 0.62 0.76 0.89 1.05 1.09 1.04 1.02 1.04 0.96 0.86 0.83 0.75 0.65 0.63 0.68 0.69 0.65 0.61 0.57 0.57 0.56 0.51 0.50 0.50 0.46 0.42 0.39 0.38 0.38 0.38", "LAK, whole hole": "0.00 0.00 0.00 0.00 0.00 0.01 0.04 0.13 0.29 0.43 0.56 0.72 0.87 1.00 1.04 0.94 0.78 0.79 0.81 0.75 0.65 0.57 0.53 0.52 0.52 0.53 0.53 0.50 0.45 0.43 0.44 0.45 0.41 0.37 0.38 0.39 0.36 0.34 0.32 0.33 0.34"}, "peaks_in_eV_(and_Mb)": {"r²SCAN, whole hole": "535.1 (1.09), 537.0 (0.87), 541.0 (0.56)", "r²SCAN, half a hole": "535.3 (1.10), 540.8 (0.70)", "LAK, whole hole": "534.9 (1.04), 536.9 (0.81)"}, "edge_eV": {"r²SCAN, whole hole": 532.09, "r²SCAN, half a hole": 532.03, "LAK, whole hole": 531.88}, "mean_energy_eV": {"r²SCAN, whole hole": 538.74, "r²SCAN, half a hole": 539.01, "LAK, whole hole": 538.65}}, "absorption_with_the_defect": {"cross-section_in_Mb_at_every_0.5_eV_from_528_eV": {"r²SCAN, whole hole": "0.00 0.00 0.00 0.00 0.00 0.00 0.00 0.00 0.00 0.01 0.04 0.11 0.20 0.31 0.46 0.73 1.07 1.39 1.58 1.51 1.35 1.28 1.26 1.10 0.87 0.65 0.48 0.38 0.38 0.41 0.40 0.37 0.35 0.36 0.36 0.37 0.38 0.38 0.38 0.35 0.34", "r²SCAN, half a hole": "0.00 0.00 0.00 0.00 0.00 0.00 0.00 0.00 0.01 0.03 0.07 0.12 0.17 0.25 0.34 0.51 0.74 0.97 1.07 1.10 1.17 1.25 1.40 1.54 1.44 1.15 0.88 0.72 0.70 0.67 0.58 0.50 0.47 0.46 0.45 0.46 0.47 0.47 0.45 0.42 0.40", "LAK, whole hole": "0.00 0.00 0.00 0.00 0.00 0.00 0.00 0.00 0.00 0.01 0.04 0.11 0.22 0.33 0.48 0.77 1.10 1.40 1.59 1.53 1.31 1.21 1.17 1.01 0.82 0.64 0.47 0.36 0.36 0.39 0.40 0.37 0.34 0.35 0.36 0.36 0.37 0.37 0.37 0.35 0.34"}, "peaks_in_eV_(and_Mb)": {"r²SCAN, whole hole": "537.1 (1.59)", "r²SCAN, half a hole": "539.6 (1.55)", "LAK, whole hole": "537.1 (1.61)"}, "edge_eV": {"r²SCAN, whole hole": 534.24, "r²SCAN, half a hole": 534.53, "LAK, whole hole": 534.14}, "mean_energy_eV": {"r²SCAN, whole hole": 539.51, "r²SCAN, half a hole": 540.24, "LAK, whole hole": 539.45}}, "change_from_the_perfect_film_eV": {"edge": {"r²SCAN, whole hole": 2.14, "r²SCAN, half a hole": 2.49, "LAK, whole hole": 2.25}, "mean energy": {"r²SCAN, whole hole": 0.77, "r²SCAN, half a hole": 1.23, "LAK, whole hole": 0.8}}, "run_times": ["r²SCAN ground state, with core levels and field gradients, in VASP, 2 runs (162 to 163 atoms): 672 to 774 s each on 16 vCPUs (AMD EPYC, Intel Xeon).", "r²SCAN single point with a core hole, and its absorption at that density, in VASP, 2 runs (162 to 163 atoms): 1,985 to 2,535 s each on 16 vCPUs (AMD EPYC, Intel Xeon).", "r²SCAN single point with half a core hole, and its absorption at that density, in VASP, 2 runs (162 to 163 atoms): 2,105 to 2,559 s each on 16 vCPUs (AMD EPYC, Intel Xeon).", "LAK single point with a core hole, and its absorption at that density, in VASP, 2 runs (162 to 163 atoms): 2,004 to 2,623 s each on 16 vCPUs (AMD EPYC, Intel Xeon).", "LAK ground state, with core levels and field gradients, in VASP, 2 runs (162 to 163 atoms): 457 to 568 s each on 16 vCPUs (AMD EPYC, Intel Xeon)."]}